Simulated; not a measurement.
{"property": "capture of carriers at a defect's level", "host": "Hf₀.₅Zr₀.₅O₂ in hafnia's polar orthorhombic form, with Hf and Zr in alternate (001) planes", "formula": "HfZrO4", "space_group": "Pc", "defect": "Si on a site of Hf next to W on a site of Hf", "symbol": "Si_Hf–W_Hf", "level": "(-2/-3)", "method": "Every value is calculated by DFT, and not measured, in our plane-wave PAW DFT code. Each is under its method's name: the screened hybrid HSE06; DD-r²SCAN, which is r²SCAN with a share of 1/ε∞ = 0.205 of unscreened exact exchange; the middle-range hybrid HISS; or plain r²SCAN, whose gap is too narrow. The cell has 144 sites, on r²SCAN's lattice, with one mean-value k-point and smooth cutoffs centred on 510 eV (HSE06 and HISS) and 540 eV (DD-r²SCAN and r²SCAN). Each charge's start came from a search of many sites, shapes and spins in r²SCAN and HSE06, on an earlier build. HSE06 relaxed those starts. To find two states that a downhill path joins, one charge's structure is then given the other charge and relaxed. Each method relaxed both states at those spins, and followed each along the line through the minima, with closed shells kept unpolarised. Lower electronic states were searched for at both minima's structures, and not at the other points. The points take a looser SCF tolerance than the default, which moved a test's energy by under 0.2 meV. Where the carrier leaves its orbital on the defect, the difference of the two curves is extended as a straight line. Levels have Kumagai and Oba's correction (Phys. Rev. B 89, 195205), and count from that method's own band edges. The ions beyond the cell are added, as a second vibration that a point charge displaces, to the relaxation energies, Huang–Rhys factors, light, barriers and cross-sections. Cross-sections follow Alkauskas, Yan and Van de Walle (Phys. Rev. B 90, 075202), on each method's anharmonic curves. All take HSE06's electron–phonon coupling with the bands within 26 meV of the edge, uncorrected for the cell's charge, and a point charge's Sommerfeld factor at HSE06's harmonic mean mass. That analysis is by our own code. There is no spin–orbit coupling, dispersion term, vibrational entropy or narrowing of the gap by vibrations.", "lab_check": {"result": "This kind missed most of the marks that were set before it was compared with measurements. Only its levels passed. The figures are HSE06's, mostly for Si, Ge and GaN, and no gate oxide or silicon nitride was checked.", "levels": "Passed in HSE06 and DD-r²SCAN, and missed in the other two. 55 of 57 were found, and missed by 0.13 eV on average (10% of the gap), and by up to 0.67. DD-r²SCAN's missed by 0.13, HISS's by 0.18 and r²SCAN's by 0.28. Differences within a host missed by 0.14 eV, which is 90% of their mean size, though those over 0.2 eV had the right sign in 93% of pairs. The only three in oxides (Ga₂O₃ and ZnO) were all about 0.4 eV too shallow (34 to 71% of their depth). HSE06's gaps of GaN and AlN are 8% too narrow, and the other hybrids' 5 to 16% too wide. Oxides' gaps may be further off.", "relaxation_energies": "Missed. 20 were too large by 0.17 eV on average (53% of the measured mean), as an offset and not a factor, and the other hybrids' were larger still. In GaN about 0.07 eV of that comes from how the measured ones are defined. Changes within a host were good to 28%, and those over 0.1 eV had the right sign in 96% of pairs. Ten phonon energies were 37% too low, largely as they leave out the ions beyond the cell.", "light": "Missed. All 16 energies were too low, by 0.45 eV on average (17%; DD-r²SCAN's missed by 12% and HISS's by 11%) and by up to 1.3 in ZnO, though changes over 0.2 eV within a host all had the right sign. Ten widths in GaN were within 11% on average, but their order was unreliable.", "cross_sections": "Missed badly. 30 of 44 got a value. The 16 that release under three times their relaxation energy were off by a median factor of 10, and by up to 10⁵. The other 14 were off by a median factor of about 6,000, and by up to 10¹⁰ or more, nearly all too low, as were all 7 at attractive centres.", "barriers": "Missed. The cross-sections' own had a value for only 11, which missed by 0.02 eV on average, or as much as their size. Of the 16 classical barriers on the curves, 8 were under 0.1 eV, and the rest were 0.12 to 2.3 eV. So a high barrier or a small cross-section here doesn't show that the real capture is slow."}, "known_error": "A random sample, of 69 levels of 25 defects, was repeated in HSE06 in a cell about twice as large, at one k-point. In gaps over 2 eV the levels moved by 0.3% of the gap on average, the relaxation energies by 1.5% of their mean and the barriers by 5% of theirs. In narrower gaps those were 1.3%, 7% and 27%, the last mostly in a few cases. Cross-sections typically moved under twofold, but at worst by over 10⁵ (in Ge). By the later, fuller set of those repeats, about one in nine distances between the minima, and one in seven Huang–Rhys factors, moved by 10% or more. Searching 26 crossings in all coordinates changed their barriers by about 20% of their mean, and lowered 5 by over 0.1 eV. In a small cell, VASP's HSE06 repeated 172 sums of the two relaxation energies to 0.3% of their mean in the wider gaps, and to 0.5% in the narrower. In one more it ended in another electronic state, and was 55% higher. A barrier that rests on an extended curve is rough. Searching 61 defects again, with three times the random moves, found a lower state at 7 of their 183 stable charges (4%).", "definitions": "Q is the mass-weighted distance along the straight line from the higher charge's minimum (x = 0) to the lower's (x = 1). A charge's relaxation energy is its energy at the other's structure above its own minimum. Its phonon energy is from the cell's curvature along Q about that minimum, and its Huang–Rhys factor counts the phonons in its relaxation. A barrier on the curves is the least classical energy at which the two states meet, with the carrier at its band's edge. Tunnelling or a crossing off the line can make a real activation energy far lower, and a repulsive centre's field adds to it. Marcus's is (released − λ)²/4λ, for the mean relaxation energy λ, where the two are within twofold. A capture is inverted if it releases more than the final charge's relaxation energy. Light's energies are vertical ones, between the level and that band's edge. They're given where they lie in the gap and both charges keep the carrier on the defect, and don't show that it glows. A width is at half height, for a Gaussian. It takes one vibration along the line for all those in the cell, and so is narrower than they would give wherever soft and stiff ones both take part. A cross-section is for direct capture by many phonons alone, into one final structure, and is the coefficient over √(3kT/m), with the density-of-states mass. It leaves out capture through excited or hydrogen-like states, other vibrations, Auger capture and light, so a real one can be far larger. The carrier is taken to be in its band, though many oxides trap holes by themselves. A host's atom between the sites, with an empty site beside it, has sometimes just swung aside by about 1 Å, with its bonds whole. A small v is a vacancy.", "notes_with_values_in_HSE06_unless_they_name_another_method": ["In this host HSE06 traps a hole with no defect, about 0.35 eV from its band's edge. So a defect binds one only by as much as its level is deeper than that.", "Some of these results are doubtful; see the notes after them."], "band_gap_eV": {"HSE06": 5.62, "DD-r²SCAN": 6.33, "HISS": 6.49, "r²SCAN": 4.47}, "level_above_valence_band_eV": {"HSE06": 4.9, "DD-r²SCAN": 5.38, "HISS": 5.74, "r²SCAN": 4.06}, "distance_between_the_minima_u½Å": {"HSE06": 4.69, "DD-r²SCAN": 4.82, "HISS": 4.97, "r²SCAN": 4.53}, "longest_move_of_an_atom_Å": {"HSE06": 0.25, "DD-r²SCAN": 0.25, "HISS": 0.26, "r²SCAN": 0.24}, "part_of_each_relaxation_energy_from_ions_beyond_the_cell_eV": 0.29, "states": [{"charge": -2, "net_spin_μB": 2, "structure_in_HSE06": "One Si lies 0.68 Å from a 7-fold site of Hf, with 4 O at 1.64 to 1.67 Å. One W lies 0.71 Å from a 7-fold site of Hf, with 5 O at 2.01 to 2.23 Å. Those two atoms are 4.21 Å apart. Of the host's other atoms, these have drawn together: Hf–O from 3.44 to 2.71 Å.", "relaxation_energy_eV": {"HSE06": 1.08, "DD-r²SCAN": 1.15, "HISS": 1.22, "r²SCAN": 1.0}, "phonon_energy_meV": {"HSE06": 19, "DD-r²SCAN": 20, "HISS": 20, "r²SCAN": 19}, "Huang_Rhys_factor": {"HSE06": 45.0, "DD-r²SCAN": 47.0, "HISS": 51.0, "r²SCAN": 41.0}}, {"charge": -3, "net_spin_μB": 1, "structure_in_HSE06": "One Si lies 0.68 Å from a 7-fold site of Hf, with 4 O at 1.64 to 1.67 Å. One W lies 0.74 Å from a 7-fold site of Hf, with 5 O at 2.06 to 2.18 Å and 1 Zr at 2.93 Å. Those two atoms are 4.26 Å apart. Of the host's other atoms, these have drawn together: Hf–O from 3.44 to 2.59 Å.", "relaxation_is_a_rough_one_from_an_extended_curve_in": "r²SCAN", "relaxation_energy_eV": {"HSE06": 1.11, "DD-r²SCAN": 1.17, "HISS": 1.25, "r²SCAN": 0.98}, "phonon_energy_meV": {"HSE06": 20, "DD-r²SCAN": 21, "HISS": 21, "r²SCAN": 19}, "Huang_Rhys_factor": {"HSE06": 44.0, "DD-r²SCAN": 46.0, "HISS": 48.0, "r²SCAN": 39.0}}], "electron_capture": {"reaction": "Si_Hf–W_Hf(-2) + e⁻ → Si_Hf–W_Hf(-3)", "centre": "repulsive", "energy_released_eV": {"HSE06": 0.71, "DD-r²SCAN": 0.95, "HISS": 0.76, "r²SCAN": 0.41}, "barrier_on_the_curves_eV": {"HSE06": 0.04, "DD-r²SCAN": 0.01, "HISS": 0.06, "r²SCAN": 0.1}, "Marcus's_barrier_eV": {"HSE06": 0.03, "DD-r²SCAN": 0.01, "HISS": 0.05, "r²SCAN": 0.09}, "absorbed_light_that_frees_the_carrier_eV": {"HSE06": 1.8, "DD-r²SCAN": 2.1, "HISS": 1.98, "r²SCAN": 1.41}, "direct_multiphonon_cross_section_at_300_K_cm²": {"HSE06": 4.2e-18, "DD-r²SCAN": 1.4e-17, "HISS": 2.1e-18, "r²SCAN": 4.5e-19}, "its_range_among_the_hybrids_in_decades": 0.8, "in_HSE06": {"coupling_eV_per_u½Å": 0.029, "coupling_taken_at": "Si_Hf–W_Hf(-3)", "Sommerfeld_factor_at_300_K": 0.0004, "coefficient_at_300_K_cm³_per_s": 3.6e-11, "cross_section_cm²": {"150 K": 2.6e-19, "450 K": 1.5e-17}, "its_activation_energy_near_300_K_eV": 0.09}}, "hole_capture": {"reaction": "Si_Hf–W_Hf(-3) + h⁺ → Si_Hf–W_Hf(-2)", "centre": "attractive", "energy_released_eV": {"HSE06": 4.9, "DD-r²SCAN": 5.38, "HISS": 5.74, "r²SCAN": 4.06}, "barrier_rests_on_an_extended_curve_in": "HSE06, DD-r²SCAN, HISS and r²SCAN", "barrier_on_the_curves_eV": {"HSE06": "over 2.5", "DD-r²SCAN": "over 2.5", "HISS": "over 2.5", "r²SCAN": "over 2.5"}, "Marcus's_barrier_eV": {"HSE06": "over 2.5", "DD-r²SCAN": "over 2.5", "HISS": "over 2.5", "r²SCAN": 2.37}, "emitted_light_eV": {"HSE06": 3.82, "DD-r²SCAN": 4.23, "HISS": 4.52, "r²SCAN": 3.06}, "its_width_at_0_K_eV": {"HSE06": 0.43, "DD-r²SCAN": 0.44, "HISS": 0.44, "r²SCAN": 0.42}, "doubts_on_the_cross_section": "In HSE06 the capture releases over three times its relaxation energy, where one vibration gives far too little, and other routes usually take over. An attractive centre often captures much faster through its hydrogen-like states.", "direct_multiphonon_cross_section_at_300_K_cm²": {"HSE06": "under 1e-24", "DD-r²SCAN": "under 1e-24", "HISS": "under 1e-24", "r²SCAN": "under 1e-24"}, "in_HSE06": {"coupling_eV_per_u½Å": 0.012, "coupling_taken_at": "Si_Hf–W_Hf(-2)", "Sommerfeld_factor_at_300_K": 27.0}}, "agreement_between_methods": {"the_level_lies": {"in the gap's upper half": "HSE06, DD-r²SCAN, HISS and r²SCAN"}, "the_lower_barrier_on_the_curves_is": {"the electron's": "HSE06, DD-r²SCAN, HISS and r²SCAN"}, "the_electron's_capture_is": {"not inverted": "HSE06, DD-r²SCAN, HISS and r²SCAN"}, "the_hole's_capture_is": {"inverted": "HSE06, DD-r²SCAN, HISS and r²SCAN"}, "range_of_λ_among_the_hybrids_as_percent_of_its_mean": 12}, "atoms_in_HSE06": {"orbital_that_takes_the_carrier": "By Löwdin's projections at x = 0.5 and one k-point, which can make like atoms differ, it has 49% on W1 (mostly d), 18% on Zr2 (mostly d) and 8% on Hf1 (mostly d), and 4% on the half of the atoms that is furthest from the defect.", "bonds_and_near_distances_that_change_most_Å_from_-2_to_-3": ["Zr3–O7 3.062 → 2.826", "Hf1–O12 2.142 → 2.358", "Zr2–W1 3.137 → 2.934", "Hf1–O11 2.260 → 2.407", "Hf2–O6 2.709 → 2.588", "Hf1–O13 2.274 → 2.380"], "columns": "atom | place at x = 0, in Å from the defect's middle | move to x = 1, in Å | moments at x = 0 and 1, in μB | Bader charges likewise", "nearest_atoms": ["Si1 | -1.21 -1.69 -0.33 | 0.01 0.00 0.00 | 0.00 0.00 | 3.28 3.27", "W1 | 1.21 1.69 0.33 | 0.14 -0.03 0.01 | 1.51 0.84 | 1.66 1.33", "O1 | -2.37 -2.71 -0.88 | 0.01 0.01 -0.01 | 0.00 0.00 | -1.56 -1.57", "O2 | -0.97 -0.37 -1.32 | 0.01 0.00 -0.02 | 0.00 0.00 | -1.53 -1.53", "O3 | 0.21 -2.35 -0.91 | 0.01 0.00 0.00 | 0.00 0.00 | -1.53 -1.53", "O4 | -1.05 -2.05 1.29 | 0.01 0.00 0.00 | 0.00 0.00 | -1.56 -1.57", "O5 | 0.09 2.69 -1.00 | 0.03 0.06 0.07 | 0.04 0.02 | -1.36 -1.36", "O6 | 1.50 1.96 2.32 | -0.09 -0.05 0.07 | 0.05 0.01 | -1.32 -1.32", "O7 | 2.72 2.26 -0.96 | -0.09 0.05 -0.18 | 0.07 0.04 | -1.36 -1.35", "O8 | -0.26 0.44 1.18 | 0.03 0.00 -0.03 | 0.05 0.02 | -1.31 -1.30", "O9 | 2.33 -0.06 1.12 | -0.03 -0.08 0.00 | 0.03 0.02 | -1.36 -1.36", "Zr1 | 0.72 3.84 2.37 | 0.03 -0.01 0.00 | -0.03 0.00 | 2.52 2.53", "Zr2 | 3.42 1.16 2.49 | -0.07 0.04 -0.05 | 0.07 -0.02 | 2.68 2.52", "Hf1 | 3.60 3.88 -0.11 | -0.08 -0.17 0.16 | 0.05 -0.01 | 2.73 2.58", "O10 | 4.12 2.89 1.69 | 0.04 0.11 0.21 | 0.02 0.00 | -1.39 -1.39", "Zr3 | 0.71 3.82 -2.67 | 0.02 -0.03 0.04 | 0.02 0.01 | 2.73 2.72", "O11 | 2.07 4.91 -1.42 | -0.02 0.03 0.01 | 0.00 0.00 | -1.39 -1.38", "Hf2 | 1.08 1.21 4.89 | 0.01 0.01 -0.02 | 0.00 0.00 | 2.77 2.77", "O12 | 4.67 5.22 -1.41 | 0.00 -0.02 0.02 | 0.00 0.00 | -1.39 -1.39", "O13 | 4.94 5.25 1.11 | 0.00 0.02 0.03 | 0.00 0.00 | -1.39 -1.39"]}, "curves_in_HSE06": {"columns": "x | Q in u½Å | the cell's energy in eV above its own minimum, of Si_Hf–W_Hf(-2) | of Si_Hf–W_Hf(-3). Brackets mark a point that the curve leaves out, as one charge's electrons are changing their state there or before it, and a dash one that wasn't obtained.", "points": ["-1.38 | -6.48 | 2.626 | –", "-1.06 | -4.96 | 1.428 | –", "-0.73 | -3.44 | 0.632 | –", "-0.40 | -1.85 | 0.168 | (1.125)", "0.00 | 0.00 | 0.000 | 0.819", "0.25 | 1.17 | 0.058 | 0.498", "0.50 | 2.34 | 0.220 | 0.239", "0.75 | 3.52 | 0.470 | 0.065", "1.00 | 4.69 | 0.798 | 0.000", "1.38 | 6.46 | 1.496 | 0.172", "1.69 | 7.94 | 2.376 | 0.624", "2.01 | 9.44 | (3.620) | 1.420", "2.34 | 10.96 | – | 2.618"]}, "repeats": {"HSE06_in_96_sites_at_one_k_point": {"note": "An atom ended 0.3 Å from its start.", "level_above_valence_band_eV": 4.73, "distance_u½Å": 6.25, "relaxation_energies_eV": [0.92, 1.21], "barriers_eV": {"electron": 0.03, "hole": "over 2.5"}, "sum_of_that_cell's_own_two_relaxation_energies_at_those_structures_eV": {"HSE06 in our DFT code": 1.474, "HSE06 in VASP 6.6.1, at 600 eV": 1.469, "the RPA on HSE06's orbitals, in our DFT code, for which one k-point is rough, above all in a narrow gap": 1.466}}, "HSE06_in_312_sites_at_one_k_point": {"level_above_valence_band_eV": 4.83, "distance_u½Å": 5.01, "relaxation_energies_eV": [1.08, 1.13], "barriers_eV": {"electron": 0.03, "hole": "over 2.5"}, "cross_sections_at_300_K_cm²": {"electron": 7.2e-18, "hole": "under 1e-24"}}, "electron's_barrier_in_HSE06_by_a_search_in_all_coordinates_eV": "0.04"}, "host_crystal": {"primitive_cell_Å": ["0.0000 5.0511 0.0000", "-0.0077 0.0000 5.0781", "5.2654 0.0000 -0.0080"], "supercell_matrix": [[-2, 1, -1], [1, -2, -1], [-1, -2, 1]], "nearest_image_Å": 12.5, "means_over_directions_in_r²SCAN": {"optical_permittivity": 4.88, "static_permittivity": 23.6, "mean_longitudinal_optical_phonon_meV": 83}, "masses_of_one_band_and_valley_in_HSE06": {"electron": {"density_of_states": 1.8, "harmonic_mean": 1.8}, "hole": {"density_of_states": 2.5, "harmonic_mean": 1.7}}}, "notes_on_the_results": {"notes_with_values_in_HSE06_unless_they_name_another_method": ["This Si_Hf–W_Hf(-2) lies 0.10 eV above the lowest that was found at that charge, and so is metastable. The level between the two charges' lowest states is at 5.01 eV from the valence band's edge.", "Si_Hf–W_Hf(-2) is never the lowest charge (a negative U), by at least 0.05 eV: -1 and -3 are equal at 5.06 eV from the valence band's edge."]}, "run_times": ["HSE06 relaxation and search for lower electronic states in our DFT code, 4 runs (144 atoms): 34 to 85 s each on one H100.", "HSE06 in our DFT code: both charges' relaxations, the points of both curves, and the searches for lower electronic states, 3 runs (96 to 312 atoms): 181 to 1,036 s each on one H100.", "HSE06 relaxation of the perfect supercell, and band edges in the primitive cell, in our DFT code, 2 runs (96 to 144 atoms): 12 to 24 s each on one H200.", "HSE06 electron–phonon couplings with the band edges in our DFT code, 2 runs (144 to 312 atoms): 196 to 981 s each on one H100.", "DD-r²SCAN in our DFT code: both charges' relaxations, the points of both curves, and the searches for lower electronic states (144 atoms): 455 s on one H100.", "DD-r²SCAN relaxation of the perfect supercell, and band edges in the primitive cell, in our DFT code (144 atoms): 24 s on one H200.", "HISS in our DFT code: both charges' relaxations, the points of both curves, and the searches for lower electronic states (144 atoms): 459 s on one H100.", "HISS relaxation of the perfect supercell, and band edges in the primitive cell, in our DFT code (144 atoms): 34 s on one H200.", "r²SCAN in our DFT code: both charges' relaxations, the points of both curves, and the searches for lower electronic states (144 atoms): 1,303 s on 32 vCPUs (Intel Xeon 6975P-C).", "r²SCAN relaxation of the perfect supercell, and band edges in the primitive cell, in our DFT code (144 atoms): 17 s on 32 vCPUs (AMD EPYC).", "HSE06 relaxation of the perfect supercell, and band edges in the primitive cell, in our DFT code (312 atoms): 29 s on one H100.", "HSE06 search for the two states' crossing in all coordinates, in our DFT code (144 atoms): 503 s on one H100.", "two points in the RPA on HSE06's orbitals in our DFT code, in the small cell, 2 runs (96 atoms): 402 to 973 s each on one H100."]}